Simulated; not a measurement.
{"formula": "CuInZrS3", "space_group": "Cmcm", "property": "infrared spectrum", "method": {"name": "r²SCAN, from the harmonic vibrations at Γ and the Born charges", "program": "dft", "known_error": "In our tests of r²SCAN on 200 measured infrared and Raman lines of 41 crystals, half of the frequencies were within 1.6% and nine in ten within 7%, soft ones worst, but no intensity was compared with a measurement."}, "notes": ["By symmetry, the optical modes are 5Ag + 4B1g + B2g + 5B3g, seen in Raman spectra alone; 6B1u + 6B2u + 4B3u, seen in infrared spectra alone; and 2Au, seen in neither.", "Only a few kinds of bond are examined in naming a mode's motion, so it may also stretch others.", "The lines are at their harmonic, transverse frequencies. Stability away from Γ wasn't calculated. Intensities are areas, averaged over directions and for a mole of the formula as it's written. A relative one has the largest as 100, and is null where symmetry forbids the line. Brackets give the direction of the field that is absorbed. Only the main shares of the kinetic energy are given.", "The remaining notes are on the crystal's structure and ground state.", "r²SCAN puts Cu's and Ag's filled d levels too high, so such a compound's gap is typically 0.6 to 1.1 eV too narrow, and can close."], "caution": "Some of these results are doubtful; see the notes after them.", "values": {"infrared_active_lines": 16, "strongest_line_cm-1": 148, "its_intensity_km_per_mol": 1484, "total_intensity_km_per_mol": 4136, "highest_polar_longitudinal_frequency_cm-1": 328, "lines": [{"frequency_cm-1": 17, "symmetry": "B1u (∥ c)", "relative_intensity": 3, "raman_active": false, "kinetic_energy": "In 68%"}, {"frequency_cm-1": 24, "symmetry": "B1g", "relative_intensity": null, "raman_active": true, "kinetic_energy": "In 99%"}, {"frequency_cm-1": 29, "symmetry": "B3u (∥ a)", "relative_intensity": 4, "raman_active": false, "kinetic_energy": "In 67%, Zr 17%"}, {"frequency_cm-1": 46, "symmetry": "B3g", "relative_intensity": null, "raman_active": true, "kinetic_energy": "In 100%"}, {"frequency_cm-1": 46, "symmetry": "Ag", "relative_intensity": null, "raman_active": true, "kinetic_energy": "In 92%"}, {"frequency_cm-1": 59, "symmetry": "B2u (∥ b)", "relative_intensity": 17, "raman_active": false, "kinetic_energy": "In 67%, S 18%"}, {"frequency_cm-1": 73, "symmetry": "Au", "relative_intensity": null, "raman_active": false, "kinetic_energy": "Zr 78%, S 22%"}, {"frequency_cm-1": 82, "symmetry": "B1u (∥ c)", "relative_intensity": 14, "raman_active": false, "kinetic_energy": "Zr 58%, S 40%"}, {"frequency_cm-1": 82, "symmetry": "B3u (∥ a)", "relative_intensity": 3, "raman_active": false, "kinetic_energy": "Cu 67%, Zr 22%"}, {"frequency_cm-1": 83, "symmetry": "B1g", "relative_intensity": null, "raman_active": true, "kinetic_energy": "Cu 87%"}, {"frequency_cm-1": 88, "symmetry": "Ag", "relative_intensity": null, "raman_active": true, "kinetic_energy": "Cu 65%, S 27%"}, {"frequency_cm-1": 101, "symmetry": "B1u (∥ c)", "relative_intensity": 28, "raman_active": false, "kinetic_energy": "Zr 47%, Cu 33%, S 20%"}, {"frequency_cm-1": 112, "symmetry": "B2u (∥ b)", "relative_intensity": 0, "raman_active": false, "kinetic_energy": "Cu 49%, Zr 25%, S 25%"}, {"frequency_cm-1": 118, "symmetry": "B3g", "relative_intensity": null, "raman_active": true, "kinetic_energy": "Cu 75%, S 25%"}, {"frequency_cm-1": 148, "symmetry": "B3u (∥ a)", "relative_intensity": 100, "raman_active": false, "kinetic_energy": "S 63%, Zr 36%"}, {"frequency_cm-1": 149, "symmetry": "Au", "relative_intensity": null, "raman_active": false, "kinetic_energy": "S 78%, Zr 22%"}, {"frequency_cm-1": 176, "symmetry": "B2u (∥ b)", "relative_intensity": 0, "raman_active": false, "kinetic_energy": "Zr 76%, S 16%"}, {"frequency_cm-1": 211, "symmetry": "B1u (∥ c)", "relative_intensity": 67, "raman_active": false, "kinetic_energy": "S 58%, Cu 29%"}, {"frequency_cm-1": 216, "symmetry": "B1g", "relative_intensity": null, "raman_active": true, "kinetic_energy": "S 97%"}, {"frequency_cm-1": 224, "symmetry": "B2g", "relative_intensity": null, "raman_active": true, "kinetic_energy": "S 100%"}, {"frequency_cm-1": 237, "symmetry": "Ag", "relative_intensity": null, "raman_active": true, "kinetic_energy": "S 72%, Cu 28%", "motion": "stretches Cu–S"}, {"frequency_cm-1": 243, "symmetry": "B3g", "relative_intensity": null, "raman_active": true, "kinetic_energy": "S 90%"}, {"frequency_cm-1": 247, "symmetry": "B1g", "relative_intensity": null, "raman_active": true, "kinetic_energy": "S 91%", "motion": "stretches Cu–S"}, {"frequency_cm-1": 247, "symmetry": "B3u (∥ a)", "relative_intensity": 1, "raman_active": false, "kinetic_energy": "S 88%", "motion": "stretches Cu–S"}, {"frequency_cm-1": 262, "symmetry": "B1u (∥ c)", "relative_intensity": 1, "raman_active": false, "kinetic_energy": "S 64%, Zr 36%"}, {"frequency_cm-1": 264, "symmetry": "Ag", "relative_intensity": null, "raman_active": true, "kinetic_energy": "S 100%"}, {"frequency_cm-1": 265, "symmetry": "B2u (∥ b)", "relative_intensity": 13, "raman_active": false, "kinetic_energy": "S 78%, Zr 16%", "motion": "stretches Cu–S"}, {"frequency_cm-1": 273, "symmetry": "B2u (∥ b)", "relative_intensity": 3, "raman_active": false, "kinetic_energy": "S 61%, Zr 34%"}, {"frequency_cm-1": 293, "symmetry": "B3g", "relative_intensity": null, "raman_active": true, "kinetic_energy": "S 85%", "motion": "stretches Cu–S"}, {"frequency_cm-1": 299, "symmetry": "B2u (∥ b)", "relative_intensity": 17, "raman_active": false, "kinetic_energy": "S 76%, Zr 18%", "motion": "stretches Cu–S"}, {"frequency_cm-1": 309, "symmetry": "B1u (∥ c)", "relative_intensity": 6, "raman_active": false, "kinetic_energy": "S 80%", "motion": "stretches Cu–S"}, {"frequency_cm-1": 313, "symmetry": "Ag", "relative_intensity": null, "raman_active": true, "kinetic_energy": "S 99%"}, {"frequency_cm-1": 339, "symmetry": "B3g", "relative_intensity": null, "raman_active": true, "kinetic_energy": "S 99%"}]}, "structure": {"cell": {"a": 3.707, "b": 13.98, "c": 9.779}, "sites": [["Cu", "4c", 0, 0.4616, 0.25], ["In", "4c", 0, 0.74, 0.25], ["Zr", "4a", 0, 0, 0], ["S", "4c", 0, 0.0631, 0.25], ["S", "8f", 0, 0.3756, 0.0522]], "relaxed_in": "r²SCAN", "starting_structure": "a calculated one from the Alexandria database"}, "ground_state": {"method": "r²SCAN", "program": "dft", "energy_above_hull_meV_per_atom": 25, "magnetic_order": "none"}, "notes_on_the_results": {"notes": ["The Born charges, as means over directions and each element's atoms, are −0.06 for Cu, 2.66 for In, 6.06 for Zr and −2.89 for S. A line's dipole needn't follow from the mean Born charges, since their principal values run from −0.47 to 0.27 for Cu, from 2.07 to 3.65 for In, from 3.22 to 7.81 for Zr and from −4.92 to −1.65 for S.", "The polar mode at 17 cm⁻¹ is so soft that a small error in the forces would move it far.", "The lowest vibration at Γ, at 17 cm⁻¹, is too near zero to tell whether the crystal would distort."]}, "run_times": {"this_property": ["r²SCAN DFPT Γ-point phonons, permittivity and Born charges with their ground state (12 atoms, 160 k-points, further k-points of its own for the field's response): 2.1 min on 16 vCPUs (AMD EPYC).", "r²SCAN DFPT Γ-point phonons with their ground state (12 atoms, 648 k-points): 6.1 min on 16 vCPUs (Intel Xeon).", "Together these used 2.2 vCPU-hours."]}}